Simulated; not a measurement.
{"formula": "CuCdF4", "space_group": "I4/mcm", "property": "surface energy and band edges", "of": {"face": "(1 0 1)", "terminations": ["F, with Cu at 0.25 Å beneath it as cut", "F, with Cd at 0.28 Å beneath it as cut"]}, "method": {"name": "r²SCAN on a slab, with HSE06 for the band edges that are marked so", "program": "dft", "known_error": "Magnets with a gap are untested, and on ten faces of other crystals ionisation energies were on average 0.8 eV too low in r²SCAN and 0.4 eV off in HSE06, and up to 1.7 and 1.1 too low."}, "notes": ["The slab was started in the crystal's magnetic order, and no other was tried at the face.", "The band edges are the crystal's own, and leave out the face's states in the gap, which either side may hold.", "The moments are sizes, for each element's outermost atoms, however deep those lie. Each is within a sphere whose radius is about 0.4 of its atom's shortest bond, so a change in that bond at the face changes the value by that alone.", "The slab's two sides differ, so its energy and stress are their means, and any pair of numbers is in the order of the terminations.", "The slab's atoms weren't shaken in DFT, so any distortion that orders the orbitals at the face may have been missed. In our tests with a U on six faces whose ions have a choice of orbitals, shaking lowered two surface energies, by 12 and 23%.", "The slab is bare and stoichiometric. A learned potential (PET-OMat) chose its cut and starting positions, from which r²SCAN relaxed it, with its middle held. A reconstruction may have been missed.", "The remaining notes are on the crystal's structure and ground state.", "r²SCAN can choose the wrong magnetic order, or give one to a crystal that really has none."], "caution": "The crystal's structure or ground state is in some doubt; see the notes after the results.", "structure": {"cell": {"a": 5.333, "c": 10.272}, "sites": [["Cu", "4d", 0, 0.5, 0], ["Cd", "4a", 0, 0, 0.25], ["F", "16l", 0.1815, 0.6815, 0.1277]], "relaxed_in": "r²SCAN", "starting_structure": "a measured one from the Crystallography Open Database", "slab": {"atoms": 120, "thickness_A": 23.7, "surface_cell": {"a": 5.33, "b": 11.57, "gamma": 90.0}}}, "values": {"mean_surface_energy_J_per_m2": 0.66, "ionisation_energy_eV": [7.59, 7.01], "electron_affinity_eV": [5.34, 4.76], "ionisation_energy_hse06_eV": [9.38, 8.84], "electron_affinity_hse06_eV": [3.93, 3.38], "empty_surface_states_below_conduction_bottom_eV": 0.26, "mean_tensile_surface_stress_averaged_over_directions_N_per_m": 0.2, "outer_atoms_move_out_from_slab_middle_A": [{"F": 0.0}, {"F": 0.02}], "moment_within_spheres_of_topmost_atoms_μB": [{"Cu": 0.74}, {"Cu": 0.76}], "their_moment_within_spheres_in_the_crystal_μB": [{"Cu": 0.76}, {"Cu": 0.76}]}, "ground_state": {"method": "r²SCAN", "program": "dft", "energy_above_hull_meV_per_atom": 0, "magnetic_order": "antiferromagnetic"}, "notes_on_the_results": {"notes": ["Relaxing forms new Cu–F bonds of 2.02 Å in place of severed ones.", "The cut breaks 13.0 Cd–F (2.32 Å) and 3.2 Cu–F (1.90 Å) bonds per nm², besides 9.7 Cu–F (2.74 Å) contacts, for the two new faces together.", "The remaining notes are on the crystal's structure and ground state.", "Without a U, the gap in r²SCAN of a compound with moments on an open d shell can be several times too narrow."]}, "run_times": {"this_property": ["The learned potential PET-OMat, first guess at the structure, which DFT may not use (24 atoms): 9 s on 4 vCPUs (AMD EPYC).", "The learned potential PET-OMat, screening and relaxations of candidate slabs, 4 runs: from 93 s (at most 96 atoms, 1 face) to 4.9 min (at most 179 atoms, 4 faces) on 16 vCPUs (AMD EPYC), summing to 12 min.", "r²SCAN relaxation in a fixed cell, 6 runs (spin-polarised, cell with vacuum): from 38 s (48 atoms, 8 k-points, 3 steps) to 7.4 min (120 atoms, 8 k-points, 6 steps) on 16 vCPUs, summing to 18 min.", "r²SCAN single point, 10 runs (spin-polarised, cell with vacuum): from 14 s (96 atoms, 2 k-points) to 3.9 min (120 atoms, 8 k-points) on 16 vCPUs, summing to 12 min.", "r²SCAN single point, 3 runs (24 atoms, spin-polarised): from 22 s (40 k-points) to 36 s (48 k-points) on 4 vCPUs (Intel Xeon), summing to 88 s.", "r²SCAN single point with band energies, 3 runs (spin-polarised, cell with vacuum): from 3.4 min (72 atoms, 8 k-points, bands at 18 k-points) to 5.8 min (144 atoms, 6 k-points, bands at 14 k-points) on 16 vCPUs, summing to 13 min.", "r²SCAN single point with band energies (24 atoms, 32 k-points, bands at 1 k-point, spin-polarised): 20 s on 4 vCPUs (Intel Xeon).", "HSE06 single point with band energies (24 atoms, 32 k-points, bands at 2 k-points, spin-polarised): 36 s on 16 vCPUs (AMD EPYC).", "HSE06 single point, 3 runs (spin-polarised, cell with vacuum): from 2.0 min (48 atoms, 6 k-points) to 5.4 min (72 atoms, 6 k-points) on 16 vCPUs (AMD EPYC), summing to 9.6 min.", "Together these used 17 vCPU-hours.", "These runs were for 3 cuts of its faces together."]}}